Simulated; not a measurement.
{"formula": "AgRh(PO4)2", "space_group": "P-1", "property": "a calculation that gave no result", "of": {"calculation": "the phonons' Boltzmann equation", "settings": {"functional": "r2SCAN", "temperature": 300, "grain": 100}}, "method": {"name": "the phonons' Boltzmann equation, for the crystal as relaxed in r²SCAN", "program": "dft"}, "notes": ["The remaining notes are on the crystal's structure and ground state.", "Without a U, r²SCAN can turn an insulating oxide or halide with moments into a metal.", "r²SCAN can give a metal moments that are too large, or that the real one lacks, and can choose the wrong order."], "caution": "The crystal's structure or ground state is in some doubt; see the notes after the results.", "structure": {"cell": {"a": 4.702, "b": 4.836, "c": 6.983, "alpha": 85.86, "beta": 88.98, "gamma": 66.1}, "sites": [["Ag", "1a", 0, 0, 0], ["Rh", "1b", 0, 0, 0.5], ["P", "2i", 0.3541, 0.3359, 0.719], ["O", "2i", 0.2383, 0.2396, 0.5421], ["O", "2i", 0.25, 0.2603, 0.9132], ["O", "2i", 0.2609, 0.6835, 0.6943], ["O", "2i", 0.2788, 0.8204, 0.2819]], "relaxed_in": "r²SCAN", "starting_structure": "a calculated one, made by putting other elements into a structure from the Materials Project or the Crystallography Open Database and relaxing it with the learned potential PET-OMat"}, "ground_state": {"method": "r²SCAN", "program": "dft", "energy_above_hull_meV_per_atom": 25, "magnetic_order": "ferromagnetic", "kind_of_order_is_decided_in_this_method": false}, "notes_on_the_results": {"notes": ["The conductivity isn't settled, since in 4 of the 35 pairs of displaced supercells the electrons settled with other magnetic moments than the crystal's at rest. The supercells have other k-points and another smearing than the ground state, which can change a metal's moments too.", "The remaining notes are on the crystal's structure and ground state.", "The crystal's relaxation began in space group C2/m with 12 atoms in the primitive cell, and didn't keep that symmetry.", "The magnetic order is undecided, since the lowest states are too close to rank with confidence.", "The ground state leaves out spin–orbit coupling, which is strong on Rh, and can change or remove the moments, and with them the order and any gap."]}, "run_times": {"this_calculation": ["Drawing of randomly displaced supercells: 3 s on 4 vCPUs (AMD EPYC).", "r²SCAN single point, 74 runs (spin-polarised): from 53 s (72 atoms, 3×3×3 k-mesh) to 5.1 min (120 atoms, 3×3×3 k-mesh) on 16 vCPUs (AMD EPYC), summing to 2.6 h.", "Together these used 42 vCPU-hours."]}}